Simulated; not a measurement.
{"formula": "SrNiF5", "space_group": "C2/c", "property": "refractive index and optical absorption", "method": {"name": "r²SCAN+U by independent particles, moved to HSE06's gap, without excitons, local fields, phonons or spin–orbit coupling", "program": "dft", "known_error": "We have no test on magnets, and in our tests on 54 other crystals with direct gaps over 1.2 eV, it missed the refractive index measured below the gap by 3% on average."}, "notes": ["In a magnet one shift for all transitions is crude, and those within an ion's own shell, which colour many such crystals, are missing.", "The onsets share the error of HSE06's gap. In our tests on 44 magnetic insulators of 3d metals, HSE06 missed the measured gap, mostly an edge of absorption, by 0.7 eV on average, and was usually too wide.", "Coordinates of k are in the reciprocal axes of the conventional cell.", "The remaining notes are on the crystal's structure and ground state.", "In our tests on five chlorides and bromides, the gap in r²SCAN with a U was up to 1.5 eV too narrow. We have tested no fluoride, whose gap may be several eV too narrow.", "r²SCAN+U can choose the wrong magnetic order, or give one to a crystal that really has none."], "caution": "Some of these results are doubtful; see the notes after them.", "structure": {"cell": {"a": 9.234, "b": 6.414, "c": 7.973, "beta": 115.95}, "sites": [["Sr", "4e", 0, 0.4496, 0.25], ["Ni", "4a", 0, 0, 0], ["F", "4e", 0, 0.0619, 0.25], ["F", "8f", 0.0154, 0.2833, 0.977], ["F", "8f", 0.2134, 0.0221, 0.6105]], "relaxed_in": "r²SCAN+U (U = 2.4 eV on Ni)", "starting_structure": "a calculated one, made by putting other elements into a structure from the Materials Project or the Crystallography Open Database and relaxing it with the learned potential PET-OMat"}, "values": {"refractive_index_at_long_wavelengths": 1.53, "electronic_permittivity": 2.36, "refractive_index_at_589_nm": 1.56, "refractive_index_at_589_nm_by_polarisation": {"along c": 1.51, "along b": 1.56, "perpendicular to the bc plane": 1.61}, "birefringence_at_long_wavelengths": 0.099, "birefringence_at_589_nm": 0.107, "abbe_number": 30, "onset_of_direct_absorption_at_1_per_μm_eV": 3.74, "onset_above_band_gap_eV": 0.15, "onset_of_direct_absorption_at_10_per_μm_eV": 5.1, "direct_absorption_at_589_nm_per_μm": 0, "efficiency_of_an_ideal_solar_cell_0.5_μm_thick_by_direct_absorption_percent": 0.3}, "ground_state": {"method": "r²SCAN+U", "program": "dft", "energy_above_hull_meV_per_atom": 31, "magnetic_order": "antiferromagnetic"}, "notes_on_the_results": {"notes": ["Every transition is moved up by 1.80 eV, which makes the least direct gap 3.72 eV, as in HSE06. The band gap in HSE06 is 3.60 eV, and without phonons nothing is absorbed between the two.", "The transition across r²SCAN+U's least direct gap, at the zone-boundary point k = (1, 0, −0.5), is forbidden or nearly so: its Kane energy 2|p|²/m is under 0.01 eV. The first transition at that point whose mean Kane energy is 1 eV or more lies 2.86 eV higher.", "Some polarisation reaches 1 per μm at 3.72 eV, but from 4.02 to 4.43 eV none does, and only at 4.52 eV do they all. The first polarisation lies along b and the last at 3° from c, 90° apart. In between, the strongest absorption falls back to 0.15 per μm, at 4.09 eV.", "Up to 11 eV, the mean ε₂, smoothed, has 5 peaks, of which the lowest in energy and the most prominent are 1.3 at 5.5 eV, 1.8 at 5.9 eV, 4.2 at 6.6 eV and 2.3 at 8.3 eV.", "A weaker band lies below the main absorption, and the onset at 1 per μm may be either's.", "The remaining notes are on the crystal's structure and ground state.", "The crystal lies 31 meV per atom above another structure of this formula, one built by analogy with a form of BaMnF₅, in space group P2_12_12_1."]}, "run_times": {"this_property": ["HSE06 single point with band energies (14 atoms, 45 k-points, bands at 8 k-points, spin-polarised): 57 s on 16 vCPUs (AMD EPYC).", "r²SCAN+U single point with independent-particle optics, 2 runs (14 atoms, 189 k-points, spin-polarised): 1.7 min (1 k-point for the optics, 41 empty bands) and 14 min (65 empty bands) on 16 vCPUs (AMD EPYC).", "Together these used 4.4 vCPU-hours."]}}